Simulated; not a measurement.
{"formula": "BaGaON", "space_group": "Pca2_1", "property": "elastic stiffness", "method": {"name": "r²SCAN, from the stresses under strains of about 1% with the atoms relaxed, at 0 K", "program": "dft", "known_error": "In our tests of r²SCAN on semiconductors and insulators without moments, the bulk modulus was typically 6% from the measured one (167 crystals), and the shear modulus 4%, mostly too high (57)."}, "notes": ["The constants are the independent ones, in Voigt's notation, with x along a and y in the plane of a and b.", "The first three moduli are a polycrystal's, as Hill's means of Reuss's and Voigt's bounds, and they give the sound speeds and the Debye temperature. The hydrostatic bulk modulus is a single crystal's, in the limit of zero pressure. The minimum conductivity is Cahill's estimate of what vibrations alone would carry in the same solid fully disordered, at high temperature, and isn't the crystal's.", "An elastically stable crystal can still have unstable vibrations.", "The remaining notes are on the crystal's structure and ground state.", "The gap in r²SCAN is typically 20 to 30% too narrow, by our tests."], "values": {"bulk_modulus_GPa": 94.5, "shear_modulus_GPa": 44.1, "young_modulus_GPa": 115, "poisson_ratio": 0.3, "elastically_stable": true, "elastic_constants_GPa": {"C11": 169, "C12": 46.7, "C13": 76.7, "C22": 151, "C23": 38.9, "C33": 225, "C44": 35.3, "C55": 49.5, "C66": 24.6}, "density_g_per_cm3": 6.08, "hydrostatic_bulk_modulus_GPa": 92.5, "bulk_modulus_bounds_GPa": [92.5, 96.5], "shear_modulus_bounds_GPa": [40.9, 47.3], "universal_anisotropy_index": 0.83, "bulk_over_shear_modulus": 2.14, "young_moduli_along_x_y_z_GPa": [135, 136, 188], "linear_compressibilities_along_x_y_z_per_TPa": [3.46, 4.94, 2.41], "longitudinal_sound_speed_km_per_s": 5.02, "transverse_sound_speed_km_per_s": 2.69, "mean_sound_speed_km_per_s": 3.01, "debye_temperature_K": 354, "minimum_lattice_thermal_conductivity_W_per_m_K": 0.91}, "structure": {"cell": {"a": 6.046, "b": 7.736, "c": 5.535}, "sites": [["Ba", "4a", 0.0428, 0.1783, 0], ["Ga", "4a", 0.0909, 0.5874, 0.0031], ["O", "4a", 0.0372, 0.8357, 0.0093], ["N", "4a", 0.1438, 0.5227, 0.6744]], "relaxed_in": "r²SCAN", "starting_structure": "a calculated one from the Open Quantum Materials Database"}, "ground_state": {"method": "r²SCAN", "program": "dft", "energy_above_hull_meV_per_atom": 68, "magnetic_order": "none"}, "run_times": {"this_property": ["r²SCAN relaxation in a fixed cell for the elastic constants, 7 runs (16 atoms, 72 k-points): from 11 s (1 step) to 25 s (5 steps) on 16 vCPUs (AMD EPYC), summing to 2.3 min."]}}